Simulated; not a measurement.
{"film": "TiAl", "face": "γ-TiAl(110)", "precursor": "Ti(N(CH3)2)4", "co_reactants": ["AlI3", "H2"], "about": "A calculated cycle of thermal atomic layer deposition (ALD), in growth on one face of the film itself, so it says nothing of nucleation on another material. Its values are calculated, and use a measurement only where they say so. The precursor and the process may never have been tried, and volatility wasn't calculated. * marks an adsorbed species, (g) a gas and (s) a solid. Formulas show which atoms are joined, and no multiple bonds.", "caveat": "In rev-vdW-DF2's tests of this slab with Cl, CO and an adatom, a finer k-mesh than the energies' moved an energy of adsorption by up to 0.02 eV (1.3%), a wider cell (where the site was the same) by 0.02 eV (1.4%), and more held layers by 0.09 eV (6.0%), where the percentages are of those energies' mean size. The film is taken to be this form of the crystal, though it may grow in another, or be amorphous. The clean slab has no moment in rev-vdW-DF2, but r²SCAN+rVV10 has a magnetic state that is 5 meV an atom lower, which isn't used.", "series": ["Thermal ALD on γ-TiAl(110) with AlI3 and then H2, in which the metal's precursor changes", "Thermal ALD on γ-TiAl(110) from Ti(N(CH3)2)4, in which the co-reactant changes", "Thermal ALD from Ti(N(CH3)2)4 and AlI3 and then H2, in which the film or its face changes"], "conditions": "Ti(N(CH3)2)4 at 10 Pa for 2 s, then AlI3 at 100 Pa for 10 s, then H2 at 100 Pa for 10 s, each followed by 5 s in vacuum. Single AlI3 units are in equilibrium with larger molecules, which are taken to land as such units with no barrier.", "method": {"slab": "The slab was cut from the crystal at rev-vdW-DF2's lattice (a = 2.808, c = 4.064 Å), and is 8.4 Å thick, with its lowest 57% of atoms held and Al outermost. Its indices are those of the usual four-atom cell, whose a is √2 times that one. In rev-vdW-DF2 it had the lowest surface energy, by only 1 to 3%, of 8 endings of 5 low-index faces that aren't polar, each in its smallest cell, at chemical potentials midway between those of the film's equilibria with its two neighbouring solids.", "dft": "Plane-wave PAW DFT in our DFT code. Each adsorbed fragment and each step was calculated alone on a slab about 11 to 14 Å wide. Learned potentials proposed poses and paths, and rev-vdW-DF2 gave the structures and the adsorbates' harmonic vibrations. r²SCAN+rVV10, optB88-vdW and RPBE are single points on those. optB88-vdW is close kin to rev-vdW-DF2, so their agreement shows little. RPBE has no dispersion, and can leave a molecule unbound on those structures, which acts as a false barrier to its landing, so its kinetics means little for bulky precursors. r²SCAN+rVV10 would make this slab a magnet, so for states with a moment it ran without spin, and rev-vdW-DF2's change with spin was added. ", "network": "The steps were listed by rule: the loss of each ligand, the scissions of small fragments, chosen transfers of H and of ligands, and the ways to volatile products. A step outside that list may be faster. A metal complex or silane that any of our cycles doses is taken only in the pose in which it lands, even where a step makes it on the face. Some have a form that is lower by 0.2 to about 2 eV, so such a step can be far too slow. A larger ligand breaks down only by the one or two routes that a rough search with the learned potential PET-MAD found easiest, and takes H in one order. That choice matters: for one Ru precursor, adding other cycles' carbon fragments cut the growth 7 to 600 times, and the precursor's own deposition thousands of times. The co-reactant by itself runs on all this cycle's steps, which depend on the precursor's ligands, so its own deposit, and whether growth counts as self-limited, can differ greatly between cycles on one face.", "rates": "Harmonic transition-state theory, on the adsorbates' own modes less a saddle's lowest, with those under 50 cm⁻¹ raised to that, and ideal gases with their full entropy. There's no tunnelling, and equivalent paths count once. Diffusion and a molecule's landing in its adsorbed state are assumed to have no barrier. An atom joins or leaves a solid, with no barrier, as a bare adatom. On a flat face a lone one usually lies well above the solid, so the last ligand may leave more easily at a real step or island. A metal atom can also do so with one of the face's O, as at a kink, and in a further run with one halogen. Either can give etching, which may or may not be real. Where DFT's layers of a compound film's own elements, or of Al or Zn, gather into islands, atoms also pass straight between those and the solids, which can speed etching as well as growth, though a step's values are a lone adatom's. Other atoms first have to leave theirs.", "simulation": "Our own mean-field rate equations, with 15 sites a nm² and nothing fitted to measurements, ran from the clean face for up to 100 cycles. Residues can go on building up for thousands, so even a growth that isn't marked as still changing may later fall, or stop. By-products never return, one with a metal, Si or B but no C or H leaves no faster than its vapour pressure in that functional allows (where it isn't also a reactant, and the calculated solids and 100 Pa of O2 can make it up; RPBE's is often many powers of ten above the others', and can give false etching), and the face keeps its structure. In a cycle, residues stay on top and block the face, and a solid that their chemical potentials favour is only noted. The precursor was also run by itself, on the steps that all its cycles on this face share, and once more with its metal's carbides, nitrides, oxides and phosphides free to grow and one atomic layer of the film within reach. Any carbon of its own can also become graphite, with no barrier, in a third such run, and in no other. In those three its own O, and its N except on a nitride, are crowded as its other fragments are. No other solid has a surface of its own, so the model can miss the growth of an oxide that ends a real window. The cycles ended sooner only where they repeated exactly, or were very slow to integrate. Any others are marked as still changing if their deposit varied by over 5% plus 0.005 atoms a nm² in the last 30, unless they swing. A swing's mean can depend on the time steps. The metal and each calculated compound of the film's two elements can grow, with no barrier to nucleation or to mixing, though a bare metal atom reaches a compound only through its pure solid, and one atomic layer of the earlier film can react in each cycle, or in the whole of a reactant's run by itself. Many windows rest on that depth. Bare foreign adatoms that are under 1e-20 a site name no solid, unless the face also holds islands of them, or bare carbon chains. A gas whose solids weren't calculated is assumed to have another halide's vapour pressure: TiI3 takes TiBr3's and TiI4 takes TiBr4's. In rev-vdW-DF2 at 300 °C, 37 pairs of one metal's like chlorides, bromides and iodides, of which at least one was under 100 Pa, differed by a mean 0.8 powers of ten (6% of the free energy of vaporisation), and Mo's and Rh's fluorides by up to 4.", "crowding": "A fragment's binding weakens as in DFT's layers of it, or of one with the same two or more atoms other than H, and steeply beyond the densest, which a small cell can make too sharp for a large ligand. Any other, and NH3, is raised by the layer's spreading pressure times its van der Waals footprint, and if it's volatile by at most its binding. Any attraction in DFT's layers is left out, unless single atoms gather into islands. A gas with a calculated vapour pressure counts as volatile above 1e-4 Pa, a sharp switch that can itself start or stop the growth. Only this cycle's own layers lend their curves, so another cycle on this face may crowd the same fragment differently. A molecule that may lie on top of the layer takes almost no room, so one that evaporates slowly can pile up past a layer. A metal complex's saddle is raised as its reactants are, and any other by the mean of its two sides. There are no hydrogen bonds between unlike species, so NH3 and H2O are hindered too much. In 5678 of our rev-vdW-DF2 calculations of a fragment or a saddle in a layer of another, made after this rule was chosen, the mean rise was 0.52 eV, and 0.80 eV by this rule, whose mean error was 0.50 eV (77% of the rises' mean size). 40% of those layers were of O, CO, Cl or F, and 75% on pure metals. A full layer can jam, since a step's products need their whole size in it, which can give a false lack of growth. Growth can be very sensitive to those sizes: making one residue 7% smaller cut one cycle's a hundredfold, and giving fragments that differ only in H their own sizes, in place of one, moved some onsets by over 200 K, in several functionals alike. The model also assumes that H crowds only H, that bare metal atoms crowd only each other, that a co-reactant's own O, N, halogen, Si, B, Al or Zn species crowd only each other (but for O beside a halide or oxide precursor), and that all the rest crowd each other. In DFT's layers those groups do crowd each other. The assumption stands in for a real layer's defects and for reactions on top of it, so the groups' amounts can add up to more than a real face holds. One further run has a single group. Where a layer was calculated in two cells, and its lone fragment binds more strongly in the wider one than in the narrower, that gain is left out, as is any smaller repulsion."}, "checks_against_measurements": ["This model missed our pass mark against published processes (70% of each outcome right, and temperatures within 50 K, better than guessing their median and 75% in order). So did an earlier version, whose cases guided its changes. It ran at its own doses, on flat faces, and is fitted to no case, but wasn't built blind to any. Growth counted, self-limited or not, at any temperature that the paper tried, unless one foreign solid stayed favoured. The figures are rev-vdW-DF2's. Its new cases are too few for a pass. Of 6 processes that grew the metal, it grew it in 3, but all of those are just old cases with one more dose. In 6 that grew an oxide or a nitride, it grew no metal, but nothing else either. For 7 precursors, its temperatures of decomposition were a mean 219 K from the published ones (42% of the absolute temperature; +162 K with its sign), or 120 K (23%; +40 K) if their carbon can become graphite, against 85 K for guessing their median. Many of the published ones are only upper bounds, and one is disputed. On the old cases, which are no test of the changes, it grew the metal in 19 of the 24 that did (RPBE in 4, and rev-vdW-DF2 in 2 if every adsorbate crowds every other), and wrongly in 3 of the 11 that didn't. It was off by 78 K (16%; +58 K) in 18 lowest reported temperatures of growth, against 47 K for guessing, and by 267 K (50%; +255 K) in 8 of decomposition, or 126 K (24%; +37 K) with graphite, against 86 K. Temperatures outside 50 to 650 °C count as those ends, and without graphite 9 of the 15 precursors didn't decompose below 650 °C. Most of the processes that grew the metal burn the ligands of Ru, Rh or Ir, and none confirms the model's growth from a chloride, or of a silicide or an aluminide.", "Against the tabulated enthalpies of 26 whole reactions of 12 precursors (halides, carbonyls and RuO₄), for each molecule of precursor, the mean absolute error was 1.57 eV (47% of the mean size) in rev-vdW-DF2, 1.59 (47%) in r²SCAN+rVV10, 1.94 (57%) in optB88-vdW and 1.76 (52%) in RPBE. Every one was too far uphill in every method, so the methods' spread doesn't show this error. VASP repeated three of them in all but RPBE, and was a further 0.05 to 0.36 eV uphill (2% to 13% of the error). In rev-vdW-DF2, 93 differences between them of over 0.3 eV (5.1 on average) were 15% off, and 95% had the right sign. So rev-vdW-DF2 missed our pass mark (0.5 eV and 15%). For 3 that burn two precursors' ligands, the mean absolute error was 5.53 eV (8.9% of the mean size) in rev-vdW-DF2, 4.46 (7.1%) in r²SCAN+rVV10, 5.67 (9.1%) in optB88-vdW and 4.88 (7.8%) in RPBE. So rev-vdW-DF2 missed our pass mark (the same).", "Against 15 barriers of small molecules on Ru, Rh, Ir and NiAl, derived from measurements (three are those of functionals that match molecular beams, one of them RPBE), the mean absolute error was 0.41 eV (46% of the mean size) in rev-vdW-DF2, 0.50 (55%) in r²SCAN+rVV10, 0.35 (39%) in optB88-vdW and 0.16 (18%) in RPBE. On average rev-vdW-DF2 put the 7 from the gas 0.56 eV (77%) too low, the 5 splittings on the surface 0.29 eV (31%) too low and the 3 recombinations 0.28 eV (22%) too high. In rev-vdW-DF2, 29 differences between them of over 0.2 eV (0.87 on average) were 58% off, and 86% had the right sign. So rev-vdW-DF2 missed our pass mark (0.2 eV and 25%, with differences under 50% off and 85% right in sign). RPBE met it. Trends between faces are barely tested. No measured case had a halogen, a precursor or a large ligand, or was on Mo or a silicide.", "Against 9 binding energies of H, O and small molecules on Ru, Rh and Ir, derived from measurements, the mean absolute error was 0.33 eV (29% of the mean size) in rev-vdW-DF2, 0.49 (43%) in r²SCAN+rVV10, 0.33 (29%) in optB88-vdW and 0.29 (25%) in RPBE. In rev-vdW-DF2, all of them were too strong. RPBE's error is mostly that of NH₃ and two alkanes, which it binds too weakly or not at all. In rev-vdW-DF2, 7 differences between them of over 0.2 eV (0.61 on average) were 25% off, and 100% had the right sign. So rev-vdW-DF2 missed our pass mark (0.2 eV and 25%, with differences under 50% off and 85% right in sign). Trends between faces are barely tested. No measured case had a halogen, a precursor or a large ligand, or was on Mo or a compound."], "this_network": {"fragments": 70, "steps": {"with a saddle": 102, "with no saddle on their lowest proposed path": 3, "with an estimated top": 2, "dropped, since a fragment of theirs falls apart by itself": 1, "left out for want of a value": 1}, "layers": 15, "left_out": ["AlI* + H* → Al* + HI*"]}, "how_steps_are_given": "Each functional's list is the reaction energy and the barrier (electronic, in eV), and log10 of the rate constant per second at 200, 300 and 400 °C. All are for the bare face, and count from reactants that lie apart, so crowding changes them. A rate is the constant times each reactant's coverage, and a landing's is for one site at its dose's pressure. The bonds and the prefactor are rev-vdW-DF2's, and the prefactor goes with the electronic barrier at 300 °C. The lists of fastest steps rank only scissions, chosen transfers and desorption, and not additions or most other reverse steps, which may be faster.", "cycle": {"simulation": "rev-vdW-DF2's at 400 °C", "outcome": "etching, with solid C favoured; a dose converts or removes nearly all of the main solid within reach, so the amounts may depend on that assumed depth", "route": "A closed route for one unit of film, which doesn't run at any useful rate. It's pieced together from the commonest steps in any of that simulation's cycles, with a preference for taking up a co-reactant and for ordinary by-products. On balance this route takes up no H2.", "net": {"reaction": "Ti(N(CH3)2)4(g) + 1/2 [AlI3]2(g) → TiAl(s) + 4 CH3NCH2(g) + 1/2 H2(g) + 3 HI(g)", "electronic energy, and free energy at 200, 300 and 400 °C with each gas at 1 bar, in eV": {"rev-vdW-DF2": [9.01, 4.14, 3.28, 2.43], "r²SCAN+rVV10": [9.77, 4.04, 3.19], "optB88-vdW": [9.37, 4.5, 3.64, 2.79], "RPBE": [7.74, 2.86, 2.01, 1.15]}, "by_other_methods": {"about": "Enthalpy at 298 K, partly from measurement. The gases and the solid's free atoms are in each method, in Gaussians, with rev-vdW-DF2's vibrations. The atoms condense by their elements' measured enthalpies of sublimation (CRC Handbook, 2000), and a compound forms from its elements in rev-vdW-DF2. It has no spin–orbit coupling, whose lowering of a heavy atom would put deposition further downhill. No rate or simulation uses it. Against the tabulated enthalpies of 12 reductions of gaseous halides and oxides by H₂, the mean absolute error was 0.46 eV (20% of the mean size) in ωB97M-V, 0.55 (23%) in ωB97M(2) and 0.35 (15%) in CCSD(T). So ωB97M-V missed our pass mark (0.5 eV and 15%). On the 26 reactions by which the slabs' methods were checked, the mean absolute error was 0.72 eV (21% of the mean size) in ωB97M-V, 0.85 (25%) in ωB97M(2) and 0.32 (9.4%) in CCSD(T). On the 3 that burn ligands, the mean absolute error was 1.68 eV (2.7% of the mean size) in ωB97M-V, 1.68 (2.7%) in ωB97M(2) and 0.32 (2.1%) in CCSD(T) (on the 1 that gave a value). No scored case had Rh or Ir.", "enthalpy_at_25_°C_eV": {"CCSD(T)": 8.52, "ωB97M-V": 7.85, "ωB97M(2)": 8.37}}}, "doses": [{"dose": "Ti(N(CH3)2)4", "sum": "1/2 TiAl(s) + Ti(N(CH3)2)4(g) → 1/2 Ti3Al(s) + 4 CH3NCH2(g) + 2 H2(g)", "steps": [{"step": "Ti(N(CH3)2)4(g) → Ti(N(CH3)2)4*", "rev-vdW-DF2": [-1.58, 0.0, 3.7, 3.7, 3.7], "r²SCAN+rVV10": [-1.76, 0.0, 3.7, 3.7, 3.7], "optB88-vdW": [-1.74, 0.0, 3.7, 3.7, 3.7], "RPBE": [0.43, 0.43, -11.5, -10.4, -9.6]}, {"step": "Ti(N(CH3)2)4* → Ti(N(CH3)2)3* + N(CH3)2*", "rev-vdW-DF2": [-1.29, 0.07, 11.2, 11.3, 11.4], "r²SCAN+rVV10": [-1.34, 0.1, 10.9, 11.1, 11.2], "optB88-vdW": [-1.21, 0.1, 10.9, 11.0, 11.2], "RPBE": [-1.14, 0.29, 8.9, 9.4, 9.8], "bonds_at_the_saddle": "Ti–N 2.98 Å", "log10_prefactor": 11.9}, {"step": "Ti(N(CH3)2)3* → Ti(N(CH3)2)2* + N(CH3)2*", "rev-vdW-DF2": [0.0, 1.02, 2.4, 4.2, 5.5], "r²SCAN+rVV10": [0.09, 1.14, 1.1, 3.1, 4.6], "optB88-vdW": [0.04, 1.03, 2.3, 4.1, 5.4], "RPBE": [-0.04, 1.06, 2.0, 3.9, 5.2], "bonds_at_the_saddle": "Ti–N 3.17 Å", "log10_prefactor": 13.1}, {"step": "Ti(N(CH3)2)2* → Ti(CH3NCH2)(N(CH3)2)* + H*", "rev-vdW-DF2": [-0.28, 0.52, 8.4, 9.1, 9.7], "r²SCAN+rVV10": [-0.32, 0.56, 7.9, 8.8, 9.4], "optB88-vdW": [-0.26, 0.55, 8.1, 8.9, 9.5], "RPBE": [-0.14, 0.59, 7.6, 8.5, 9.2], "bonds_at_the_saddle": "C–H 1.59 Å", "log10_prefactor": 13.7}, {"step": "Ti(CH3NCH2)(N(CH3)2)* → Ti(N(CH3)2)* + CH3NCH2*", "rev-vdW-DF2": [1.08, 1.75, -5.6, -2.3, -0.1], "r²SCAN+rVV10": [1.22, 1.97, -7.9, -4.3, -1.7], "optB88-vdW": [1.15, 1.69, -1.8, 0.4], "RPBE": [1.35, 1.77, -5.8, -2.5, -0.2], "bonds_at_the_saddle": "Ti–N 3.69 Å", "log10_prefactor": 13.1}, {"step": "Ti(N(CH3)2)* → Ti(CH3NCH2)* + H*", "rev-vdW-DF2": [-0.36, 0.54, 8.2, 9.0, 9.5], "r²SCAN+rVV10": [-0.4, 0.56, 7.9, 8.8, 9.4], "optB88-vdW": [-0.33, 0.58, 7.7, 8.6, 9.2], "RPBE": [-0.16, 0.64, 7.1, 8.1, 8.8], "bonds_at_the_saddle": "C–H 1.61 Å", "log10_prefactor": 13.7}, {"step": "Ti(CH3NCH2)* → Ti* + CH3NCH2*", "rev-vdW-DF2": [1.03, 1.69, -5.1, -2.0, 0.2], "r²SCAN+rVV10": [1.15, 1.94, -7.7, -4.1, -1.6], "optB88-vdW": [1.06, 1.69, -5.0, -1.9, 0.3], "RPBE": [1.29, 1.87, -7.0, -3.5, -1.1], "bonds_at_the_saddle": "Ti–N 2.95 Å", "log10_prefactor": 12.9}, {"step": "N(CH3)2* → CH3NCH2* + H*", "times": "2", "rev-vdW-DF2": [0.08, 1.21, 1.8, 3.8, 5.2], "r²SCAN+rVV10": [0.04, 1.27, 1.1, 3.2, 4.7], "optB88-vdW": [0.16, 1.28, 1.1, 3.2, 4.6], "RPBE": [0.51, 1.42, -0.4, 1.9, 3.6], "bonds_at_the_saddle": "C–H 1.54 Å", "log10_prefactor": 14.4}, {"step": "CH3NCH2* → CH3NCH2(g)", "times": "4", "rev-vdW-DF2": [1.55, 1.55, 2.1, 6.9], "r²SCAN+rVV10": [1.66, 1.66, 1.0, 3.9, 6.0], "optB88-vdW": [1.52, 1.52, 2.4, 5.1, 7.0], "RPBE": [0.44, 0.44, 13.0, 13.1, 13.1], "log10_prefactor": 18.5}, {"step": "2 H* → H2*", "times": "2", "rev-vdW-DF2": [1.09, 1.64, -3.6, -0.4, 1.8], "r²SCAN+rVV10": [1.23, 1.78, -5.1, -1.7, 0.7], "optB88-vdW": [1.04, 1.61, -3.3, -0.1, 2.0], "RPBE": [0.81, 1.47, -1.8, 1.0, 3.1], "bonds_at_the_saddle": "H–H 0.78 Å", "log10_prefactor": 14.0}, {"step": "H2* → H2(g)", "times": "2", "rev-vdW-DF2": [0.05, 0.05, 11.7, 11.6, 11.5], "r²SCAN+rVV10": [0.04, 0.04, 11.8, 11.7, 11.6], "optB88-vdW": [0.06, 0.06, 11.6, 11.5, 11.5], "RPBE": [0.0, 0.0, 12.2, 12.0, 11.9], "log10_prefactor": 12.0}, {"step": "Ti* → Ti(s)", "reaction_energy_eV": {"rev-vdW-DF2": -0.58, "r²SCAN+rVV10": -0.61, "optB88-vdW": -0.57, "RPBE": -0.46}}, {"step": "3/2 TiAl(s) → 1/2 Ti3Al(s) + Al*", "times": "1/3", "reaction_energy_eV": {"rev-vdW-DF2": 0.91, "r²SCAN+rVV10": 1.05, "optB88-vdW": 0.88, "RPBE": 0.95}}, {"step": "3 Ti(s) + Al* → Ti3Al(s)", "times": "1/3", "reaction_energy_eV": {"rev-vdW-DF2": -1.37, "r²SCAN+rVV10": -1.55, "optB88-vdW": -1.34, "RPBE": -1.4}}]}, {"dose": "AlI3", "sum": "1/2 Ti3Al(s) + 1/2 [AlI3]2(g) → 3/2 TiAl(s) + 3 I*", "steps": [{"step": "[AlI3]2(g) → 2 AlI2* + 2 I*", "times": "1/2", "note": "No minimum was found for AlI3*, whose pieces stand for it.", "rev-vdW-DF2": [-3.71, 0.0, 3.1, 1.4, 0.2], "r²SCAN+rVV10": [-3.8, 0.0, 4.0, 2.5, 1.1], "optB88-vdW": [-3.62, 0.0, 3.4, 1.7, 0.4], "RPBE": [-2.27, 0.0, -0.9, -1.9, -2.6]}, {"step": "AlI2* → AlI* + I*", "rev-vdW-DF2": [0.17, 0.22, 10.1, 10.5, 10.8], "r²SCAN+rVV10": [0.19, 0.25, 9.7, 10.2, 10.5], "optB88-vdW": [0.16, 0.21, 10.1, 10.5, 10.8], "RPBE": [0.13, 0.24, 9.9, 10.3, 10.6], "bonds_at_the_saddle": "Al–I 3.24 Å", "log10_prefactor": 12.4}, {"step": "AlI* → Al* + I*", "rev-vdW-DF2": [0.74, 0.77, 4.5, 5.9, 6.9], "r²SCAN+rVV10": [0.89, 0.95, 2.6, 4.3, 5.6], "optB88-vdW": [0.74, 0.77, 4.4, 5.9, 6.9], "RPBE": [0.85, 0.85, 3.9, 5.4, 6.5], "bonds_at_the_saddle": "Al–I 3.29 Å", "log10_prefactor": 12.7}, {"step": "1/2 Ti3Al(s) + Al* → 3/2 TiAl(s)", "reaction_energy_eV": {"rev-vdW-DF2": -0.91, "r²SCAN+rVV10": -1.05, "optB88-vdW": -0.88, "RPBE": -0.95}}]}, {"dose": "H2", "sum": "3/2 H2(g) + 3 I* → 3 HI(g)", "steps": [{"step": "H2(g) → H2*", "times": "3/2", "rev-vdW-DF2": [-0.05, 0.0, 5.8, 5.7, 5.7], "r²SCAN+rVV10": [-0.04, 0.0, 5.8, 5.7, 5.7], "optB88-vdW": [-0.06, 0.0, 5.8, 5.7, 5.7], "RPBE": [0.0, 0.0, 5.8, 5.7, 5.7]}, {"step": "H2* → 2 H*", "times": "3/2", "rev-vdW-DF2": [-1.09, 0.55, 4.8, 5.8, 6.5], "r²SCAN+rVV10": [-1.23, 0.55, 4.8, 5.8, 6.5], "optB88-vdW": [-1.04, 0.57, 4.6, 5.6, 6.3], "RPBE": [-0.81, 0.66, 3.6, 4.8, 5.6], "bonds_at_the_saddle": "H–H 0.78 Å", "log10_prefactor": 10.6}, {"step": "H* + I* → HI*", "times": "3", "note": "Its top isn't a converged saddle, but is held where a learned potential's was.", "rev-vdW-DF2": [1.74, 1.81, 0.9], "r²SCAN+rVV10": [1.87, 1.92, -6.0, -2.4, 0.1], "optB88-vdW": [1.74, 1.82, -5.0, -1.6, 0.8], "RPBE": [1.58, 1.6, -2.8, 0.3, 2.4], "log10_prefactor": 14.4}, {"step": "HI* → HI(g)", "times": "3", "rev-vdW-DF2": [0.29, 0.29, 11.8, 12.2, 12.4], "r²SCAN+rVV10": [0.27, 0.27, 12.0, 12.3, 12.6], "optB88-vdW": [0.33, 0.33, 11.4, 11.8, 12.1], "RPBE": [-0.02, 0.0, 13.0, 13.1, 13.1], "log10_prefactor": 14.7}]}]}, "competing_reactions": {"fastest_steps_of_each_reactant_and_ligand": {"Ti(N(CH3)2)4*": [{"step": "Ti(N(CH3)2)4* → Ti(N(CH3)2)3* + N(CH3)2*", "values": "as above"}, {"step": "Ti(N(CH3)2)4* → Ti(N(CH3)2)4(g)", "rev-vdW-DF2": [1.58, 1.58, 6.8, 9.5, 11.3], "r²SCAN+rVV10": [1.76, 1.76, 7.9, 10.0], "optB88-vdW": [1.74, 1.74, 5.1, 8.1, 10.2], "RPBE": [-0.43, 0.0, 13.0, 13.1, 13.1], "log10_prefactor": 23.4}, {"step": "Ti(N(CH3)2)4* → Ti(CH3NCH2)(N(CH3)2)3* + H*", "note": "Its top is the highest of several saddles.", "rev-vdW-DF2": [-0.38, 1.19, 2.2, 4.1, 5.5], "r²SCAN+rVV10": [-0.46, 1.25, 3.6, 5.0], "optB88-vdW": [-0.25, 1.28, 1.3, 3.3, 4.8], "RPBE": [0.42, 1.49, -1.0, 1.4, 3.2], "bonds_at_the_saddle": "C–H 1.57 Å", "log10_prefactor": 14.6}], "H2*": [{"step": "H2* → H2(g)", "values": "as above"}, {"step": "H2* → 2 H*", "values": "as above"}], "N(CH3)2*": [{"step": "N(CH3)2* → CH3NCH2* + H*", "values": "as above"}, {"step": "N(CH3)2* → CH3N* + CH3*", "rev-vdW-DF2": [-0.42, 1.88, -5.5, -2.1, 0.2], "r²SCAN+rVV10": [-0.47, 1.97, -6.5, -3.0, -0.5], "optB88-vdW": [-0.47, 1.84, -5.1, -1.8, 0.5], "RPBE": [-0.35, 1.95, -6.3, -2.8, -0.4], "bonds_at_the_saddle": "C–N 2.12 Å", "log10_prefactor": 14.4}]}, "the_precursor_alone": {"about": "One dose and purge of the precursor on the clean face at 400 °C, in rev-vdW-DF2's simulation.", "gases_given_off_less_taken_up_per_nm2": {"H2(g)": 7.2, "Ti(N(CH3)2)4(g)": -0.61, "CH3NCH2(g)": 0.034, "HN(CH3)2(g)": 0.013}, "left_on_each_nm2": {"C*": 4.7, "N*": 2.4, "Ti*": 0.18}, "one_of_its_routes": "1/2 TiAl(s) + Ti(N(CH3)2)4(g) → 1/2 Ti3Al(s) + 12 H2(g) + 8 C* + 4 N*", "steps": [{"step": "Ti(N(CH3)2)4(g) → Ti(N(CH3)2)4*", "values": "as above"}, {"step": "Ti(N(CH3)2)4* → Ti(N(CH3)2)3* + N(CH3)2*", "values": "as above"}, {"step": "Ti(N(CH3)2)3* → Ti(N(CH3)2)2* + N(CH3)2*", "values": "as above"}, {"step": "Ti(N(CH3)2)2* → Ti(N(CH3)2)* + N(CH3)2*", "rev-vdW-DF2": [0.72, 1.15, 0.6, 2.7, 4.1], "r²SCAN+rVV10": [0.85, 1.25, -0.5, 1.8, 3.4], "optB88-vdW": [0.72, 1.17, 0.4, 2.5, 4.0], "RPBE": [0.71, 1.18, 0.3, 2.5, 4.0], "bonds_at_the_saddle": "Ti–N 2.94 Å", "log10_prefactor": 12.8}, {"step": "Ti(N(CH3)2)* → Ti* + N(CH3)2*", "rev-vdW-DF2": [0.59, 1.03, 2.0, 3.8, 5.1], "r²SCAN+rVV10": [0.71, 1.15, 0.7, 2.8, 4.3], "optB88-vdW": [0.56, 1.03, 2.0, 3.9, 5.2], "RPBE": [0.62, 1.02, 2.1, 3.9, 5.2], "bonds_at_the_saddle": "Ti–N 2.98 Å", "log10_prefactor": 12.9}, {"step": "N(CH3)2* → CH3NCH2* + H*", "times": "4", "values": "as above"}, {"step": "CH3NCH2* → CH3NCH* + H*", "times": "4", "rev-vdW-DF2": [-0.46, 0.38, 10.7, 11.2, 11.5], "r²SCAN+rVV10": [-0.45, 0.41, 10.3, 10.8, 11.2], "optB88-vdW": [-0.46, 0.39, 10.6, 11.1, 11.4], "RPBE": [-0.34, 0.42, 10.2, 10.7, 11.2], "bonds_at_the_saddle": "C–H 1.67 Å", "log10_prefactor": 14.5}, {"step": "CH3NCH* → CH3NC* + H*", "times": "4", "rev-vdW-DF2": [-0.4, 0.25, 11.7, 12.0, 12.2], "r²SCAN+rVV10": [-0.46, 0.25, 11.7, 12.0, 12.2], "optB88-vdW": [-0.41, 0.26, 11.5, 11.9, 12.1], "RPBE": [-0.39, 0.25, 11.7, 12.0, 12.2], "bonds_at_the_saddle": "C–H 1.59 Å", "log10_prefactor": 14.2}, {"step": "CH3NC* → CH3N* + C*", "times": "4", "rev-vdW-DF2": [-0.69, 0.81, 4.7, 6.2, 7.2], "r²SCAN+rVV10": [-0.83, 0.82, 4.6, 6.1, 7.1], "optB88-vdW": [-0.76, 0.74, 5.5, 6.8, 7.7], "RPBE": [-0.5, 0.9, 3.8, 5.4, 6.5], "bonds_at_the_saddle": "C–N 1.98 Å", "log10_prefactor": 13.3}, {"step": "CH3N* → CH2N* + H*", "times": "4", "rev-vdW-DF2": [-0.18, 0.97, 2.7, 4.3, 5.5], "r²SCAN+rVV10": [-0.17, 1.04, 2.0, 3.7], "optB88-vdW": [-0.2, 0.97, 2.7, 4.3, 5.5], "RPBE": [-0.07, 1.03, 2.1, 3.8, 5.0], "bonds_at_the_saddle": "C–H 1.57 Å", "log10_prefactor": 12.8}, {"step": "CH2N* → HCN* + H*", "times": "4", "rev-vdW-DF2": [-0.19, 0.61, 7.8, 8.7, 9.3], "r²SCAN+rVV10": [-0.18, 0.65, 7.3, 8.3, 9.0], "optB88-vdW": [-0.16, 0.66, 7.2, 8.2, 9.0], "RPBE": [-0.01, 0.76, 6.1, 7.3, 8.2], "bonds_at_the_saddle": "C–H 1.53 Å", "log10_prefactor": 14.0}, {"step": "HCN* → CH* + N*", "times": "4", "rev-vdW-DF2": [-1.24, 0.6, 7.4, 8.4, 9.2], "r²SCAN+rVV10": [-1.45, 0.62, 7.1, 8.2, 9.0], "optB88-vdW": [-1.29, 0.57, 7.6, 8.6, 9.3], "RPBE": [-1.13, 0.61, 7.2, 8.3, 9.1], "bonds_at_the_saddle": "C–N 1.85 Å", "log10_prefactor": 13.7}, {"step": "CH* → C* + H*", "times": "4", "rev-vdW-DF2": [-0.02, 1.17, 1.8, 3.8, 5.1], "r²SCAN+rVV10": [-0.05, 1.23, 1.2, 3.2, 4.7], "optB88-vdW": [-0.04, 1.19, 1.6, 3.6, 5.0], "RPBE": [0.1, 1.26, 0.8, 3.0, 4.5], "bonds_at_the_saddle": "C–H 1.67 Å", "log10_prefactor": 14.0}, {"step": "2 H* → H2*", "times": "12", "values": "as above"}, {"step": "H2* → H2(g)", "times": "12", "values": "as above"}, {"step": "Ti* → Ti(s)", "values": "as above"}, {"step": "3/2 TiAl(s) → 1/2 Ti3Al(s) + Al*", "times": "1/3", "values": "as above"}, {"step": "3 Ti(s) + Al* → Ti3Al(s)", "times": "1/3", "values": "as above"}]}, "by_thermodynamics": {"about": "Each reactant's most favourable overall reaction by itself or with the film, whatever its rate, among the calculated solids and this network's gases, by rev-vdW-DF2's free energy at 300 °C.", "Ti(N(CH3)2)4": {"reaction": "54 TiAl(s) + Ti(N(CH3)2)4(g) → 27 TiAl2(s) + 4 Ti2N(s) + 12 TiH2(s) + 8 TiC(s)", "electronic energy, and free energy at 200, 300 and 400 °C with each gas at 1 bar, in eV": {"rev-vdW-DF2": [-36.38, -34.68, -33.91, -33.19], "r²SCAN+rVV10": [-38.4, -36.69, -35.93, -35.21], "optB88-vdW": [-36.47, -34.77, -34.0, -33.28], "RPBE": [-26.66, -24.95, -24.19, -23.47]}, "agreement": "The functionals agree on the sign at 300 °C, where they differ by up to 11.74 eV, or 37% of its mean size."}, "AlI3": {"reaction": "5/2 TiAl(s) + AlI3(g) → 7/4 TiAl2(s) + 3/4 TiI4(g)", "electronic energy, and free energy at 200, 300 and 400 °C with each gas at 1 bar, in eV": {"rev-vdW-DF2": [-0.89, -0.61, -0.55, -0.5], "r²SCAN+rVV10": [-0.98, -0.7, -0.65, -0.6], "optB88-vdW": [-0.83, -0.56, -0.5, -0.45], "RPBE": [-0.82, -0.54, -0.49, -0.44]}, "agreement": "The functionals agree on the sign at 300 °C, where they differ by up to 0.16 eV, or 29% of its mean size."}, "H2": {"reaction": "2 TiAl(s) + H2(g) → TiAl2(s) + TiH2(s)", "electronic energy, and free energy at 200, 300 and 400 °C with each gas at 1 bar, in eV": {"rev-vdW-DF2": [-1.23, -0.45, -0.31, -0.16], "r²SCAN+rVV10": [-1.34, -0.57, -0.42, -0.27], "optB88-vdW": [-1.23, -0.45, -0.31, -0.16], "RPBE": [-0.86, -0.08, 0.07, 0.22]}, "agreement": "The functionals disagree on the sign at 300 °C, where they differ by up to 0.49 eV, or 177% of its mean size."}}, "decomposition_in_the_gas": {"method": "Single points in Gaussian bases in our DFT code, on PBE0-D3(BJ) structures, for the single steps that a search with the learned potential OrbMol-v2 found likeliest. Saddles have transition-state theory's rates, and bonds that break without one a ceiling, from rejoining at every collision. The rates are for 10 Pa of the vapour in 100 Pa of N2, and are forward ones alone, so less is lost where the products rejoin. Surfaces, chains and routes of several steps aren't counted, and can be far faster. Against 5 measured rates of silanes' and aluminium alkyls' eliminations at high pressure, the rates were off by a mean factor of 18.1 in ωB97M-V, 19.8 in PBE0-D3(BJ) and 86.0 in r²SCAN-D4. As free-energy barriers, in ωB97M-V, 8 differences between them of over 0.2 eV (0.68 on average) were 29% off, and 100% had the right sign. So ωB97M-V missed our pass mark (tenfold, with differences under 50% off and 85% right in sign). No transition metal's rate was checked, nor the slowing at low pressure. These rates aren't in the simulation.", "Ti(N(CH3)2)4": {"fastest_at_400_°C": "Ti(N(CH3)2)4 → Ti(CH3NCH2)(N(CH3)2)2 + HN(CH3)2", "log10 of the calculated channels' forward rate per second at 200, 300 and 400 °C": {"ωB97M-V": [-4.0, -1.0, 1.2], "PBE0-D3(BJ)": [-3.4, 0.4, 2.3], "r²SCAN-D4": [-4.3, -0.2, 2.1], "ωB97M(2)": [-3.9, -0.7, 1.4], "CCSD(T)": [-4.5, -0.7, 1.4]}}, "AlI3": {"fastest_at_400_°C": "AlI3 → AlI2 + I", "log10 of a ceiling on the calculated channels' forward rate per second at 200, 300 and 400 °C": {"ωB97M-V": [-21.0, -15.3, -11.3], "PBE0-D3(BJ)": [-20.9, -15.2, -11.2], "r²SCAN-D4": [-20.4, -14.8, -10.9], "ωB97M(2)": [-22.0, -16.1, -12.0], "CCSD(T)": [-21.9, -16.1, -12.0]}, "notes_on_the_results": {"doubts": ["The splitting of Al2I6 isn't counted as decomposition. In ωB97M-V, 14.1% of the formula units in 10 Pa are single AlI3 at 100 °C, and 100% at 400 °C. The total lacks their reactions with each other, and the oligomers' own channels."]}}, "H2": {"fastest_at_400_°C": "H2 → 2 H", "log10 of a ceiling on the calculated channels' forward rate per second at 200, 300 and 400 °C": {"ωB97M-V": [-39.8, -31.6, -25.8], "PBE0-D3(BJ)": [-38.0, -30.1, -24.5], "r²SCAN-D4": [-39.4, -31.3, -25.6], "ωB97M(2)": [-39.8, -31.6, -25.8], "CCSD(T)": [-40.2, -31.9, -26.1]}}}}, "simulated_growth": {"about": "Simulated every 25 °C. Growth is the metal's atoms a nm² in the last cycle, and counts from 0.15. It's unlimited, as in chemical vapour deposition, if it's over 30 or if a dose of the precursor by itself still deposits over a quarter as much after 200 to 1,900 s of it, on the shared steps, which lack any traps or routes that this cycle's add. That deposit may then still be changing, by tenfold or more. What one reactant deposits otherwise is named at about that share, and etching is a net loss of the metal. Such rates assume an endless supply of gas. Self-limited growth needn't be saturated, since the cycle may clear the residues that stop a reactant by itself. A window is where growth is self-limited, the metal's share of the deposit is within 9 at.% of the film's, the precursor doesn't go on depositing with its residues, and no foreign solid is named. One is named only if it's favoured at the end of every dose (in unlimited growth, of the precursor's), among the elements and the incomplete set of compounds, nearly all binary, that were calculated. The face also has to hold over one atom a nm² of each of its foreign elements, even if only in whole ligands, so a solid may be favoured within a window too. Of several, the one that gains most for each of its atoms is named, though another may be more stable. All four functionals put every checked deposition from a halide, a carbonyl or RuO4 too far uphill, by about half of its enthalpy's mean size, so a lack of growth, or etching, may be false even where they agree.", "doubt": "The precursor's carbon has no sink in the model's main runs, so any that stays shuts the face, and limits the growth by assumption. A lack of deposition by the precursor alone, or a window's upper end, is therefore no sign that it's stable. In the other limit, if its carbon can also become graphite with no barrier, which may be too easy, the precursor alone still stops up to 650 °C in rev-vdW-DF2. Other residues, or fragments that don't reach bare C, can still shut the face, so that is no sign of stability either. In rev-vdW-DF2 at 350 to 400 °C a dose converts or removes nearly all of the main solid in the one layer within reach, so with a deeper reach it might go on. Near or below the simulated amounts of C* and I*, DFT's layers rebuild the face or react, so their saturation is unsure, and a real face may go on reacting.", "rev-vdW-DF2": {"outcomes": {"50 to 175 °C": "no growth of TiAl, with solid TiC favoured", "200 to 325 °C": "etching, with solid TiC favoured", "350 °C": "etching, with solid TiC favoured; a dose converts or removes nearly all of the main solid within reach, so the amounts may depend on that assumed depth", "375 to 650 °C": "etching, with solid C favoured; a dose converts or removes nearly all of the main solid within reach, so the amounts may depend on that assumed depth"}, "°C": [100, 150, 200, 250, 300, 350, 400], "Ti in a cycle": [-0.0061, -0.023, -0.19, -0.37, -0.86, -7.5, -7.5], "Al in a cycle": [0.0067, -0.023, -0.19, -0.37, -0.86, -7.5, -7.5], "Ti from the precursor alone, with no sink for its carbon": [-0.0056, 0, 0, 0, 0.016, 0, 0], "Ti from the precursor alone, if its residues can form solids, and its carbon graphite, with no barrier": [0, 0, 0, 0, 0.028, 0.011, 0.013], "C left in broken ligands by its first dose": [3.6, 4.8, 5.5, 5.7, 5.4, 4.8], "at_175_°C_where_the_cycles_give_no_growth": {"left_on_each_nm2": {"H*": 4.6, "AlI*": 2.9, "Ti(CH3NCH2)(N(CH3)2)*": 1.7, "AlI2*": 1.6}}}, "r²SCAN+rVV10": {"outcomes": {"50 to 250 °C": "no growth of TiAl, with solid TiC favoured", "275 to 350 °C": "etching, with solid TiC favoured", "375 to 400 °C": "no growth of TiAl, with solid TiC favoured", "425 to 450 °C": "etching, with solid TiC favoured", "475 °C": "etching, with solid TiC favoured; a dose converts or removes nearly all of the main solid within reach, so the amounts may depend on that assumed depth", "500 to 525 °C": "etching, with solid AlN favoured; a dose converts or removes nearly all of the main solid within reach, so the amounts may depend on that assumed depth", "550 to 650 °C": "etching, with solid C favoured; a dose converts or removes nearly all of the main solid within reach, so the amounts may depend on that assumed depth"}, "°C": [100, 150, 200, 250, 300, 350, 400], "Ti in a cycle": [0, 0, -0.042, -0.14, -0.28, -0.16, -0.12], "Al in a cycle": [0, 0, -0.042, -0.14, -0.28, -0.16, -0.12], "Ti from the precursor alone, with no sink for its carbon": [-0.011, 0, 0, 0, 0, 0.006, 0], "Ti from the precursor alone, if its residues can form solids, and its carbon graphite, with no barrier": [-0.013, 0, 0, 0, 0, 0.014, 0.019], "C left in broken ligands by its first dose": [4.6, 4.8, 5.4, 5.8, 5.8]}, "optB88-vdW": {"outcomes": {"50 to 150 °C": "no growth of TiAl, with solid TiC favoured", "175 to 275 °C": "etching, with solid TiC favoured", "300 to 325 °C": "etching, with solid TiC favoured; a dose converts or removes nearly all of the main solid within reach, so the amounts may depend on that assumed depth", "350 to 650 °C": "etching, with solid C favoured; a dose converts or removes nearly all of the main solid within reach, so the amounts may depend on that assumed depth"}, "°C": [100, 150, 200, 250, 300, 350, 400], "Ti in a cycle": [-0.0086, -0.054, -0.34, -0.57, -3.6, -7.5, -7.5], "Al in a cycle": [0.008, -0.054, -0.34, -0.57, -3.6, -7.5, -7.5], "Ti from the precursor alone, with no sink for its carbon": [0, 0, 0, 0, 0.02, 0, 0], "Ti from the precursor alone, if its residues can form solids, and its carbon graphite, with no barrier": [-0.0055, 0, 0, 0, 0.029, 0, 0.013], "C left in broken ligands by its first dose": [2.9, 4.6, 4.7, 5.4, 7.2, 7.4], "at_150_°C_where_the_cycles_give_no_growth": {"left_on_each_nm2": {"H*": 4.3, "AlI*": 3.5, "Ti(CH3NCH2)(N(CH3)2)*": 2.0, "AlI2*": 1.3}}}, "RPBE": {"outcomes": {"50 to 200 °C": "no growth of TiAl", "225 to 250 °C": "etching", "275 to 650 °C": "etching; a dose converts or removes nearly all of the main solid within reach, so the amounts may depend on that assumed depth"}, "°C": [100, 150, 200, 250, 300, 350, 400], "Ti in a cycle": [0, -0.0086, -0.084, -0.93, -7.5, -7.5, -7.5], "Al in a cycle": [0, -0.0084, -0.084, -0.93, -7.5, -7.5, -7.5], "Ti from the precursor alone, with no sink for its carbon": [0, 0, 0, 0, 0, 0, 0], "Ti from the precursor alone, if its residues can form solids, and its carbon graphite, with no barrier": [0, 0, 0, 0, 0, 0, 0], "C left in broken ligands by its first dose": [0, 0, 0, 0, 0, 0, 0], "at_200_°C_where_the_cycles_give_no_growth": {"left_on_each_nm2": {"AlI*": 2.8, "Al*": 0.76, "H*": 0.38}}}, "rev-vdW-DF2, if every adsorbate crowds every other": {"50 to 300 °C": "no growth of TiAl, with solid TiC favoured", "325 to 350 °C": "etching, with solid TiC favoured", "375 to 650 °C": "etching, with solid C favoured; a dose converts or removes nearly all of the main solid within reach, so the amounts may depend on that assumed depth"}, "rev-vdW-DF2, if a metal atom can join or leave the film with one halogen, as at a kink": {"50 to 175 °C": "no growth of TiAl, with solid TiC favoured", "200 to 300 °C": "etching, with solid TiC favoured", "325 °C": "etching, with solid TiC favoured; a dose converts or removes nearly all of the main solid within reach, so the amounts may depend on that assumed depth", "350 to 650 °C": "etching, with solid C favoured; a dose converts or removes nearly all of the main solid within reach, so the amounts may depend on that assumed depth"}}, "one_simulated_cycle": {"about": "Cycle 100 of rev-vdW-DF2's simulation at 400 °C, on each nm². Only the largest amounts are given.", "doses": [{"dose": "Ti(N(CH3)2)4", "gases_given_off_less_taken_up": {"H2(g)": 0.0084}, "left_after_its_purge": {"C*": 8.3, "N*": 4.2, "Ti*": 0.071}, "change_in_solids": {"TiAl(s)": -0.21, "TiAl2(s)": 0.064}}, {"dose": "AlI3", "gases_given_off_less_taken_up": {"AlI(g)": 27, "AlI3(g)": -20, "TiI3(g)": 5.5, "TiI4(g)": 2.0, "I2(g)": 0.27, "I(g)": 0.046, "AlHI2(g)": 0.011}, "left_after_its_purge": {"C*": 8.3, "I*": 6.5, "N*": 4.2}, "change_in_solids": {"TiAl(s)": -7.3, "TiAl2(s)": -0.064}}, {"dose": "H2", "gases_given_off_less_taken_up": {"HI(g)": 6.4, "H2(g)": -3.2}, "left_after_its_purge": {"C*": 8.3, "N*": 4.2}, "change_in_solids": {}}]}, "simulated_window_up_to_400_°C": {"rev-vdW-DF2": "none", "r²SCAN+rVV10": "none", "optB88-vdW": "none", "RPBE": "none", "agreement": "No functional has one.", "rev-vdW-DF2, if every adsorbate crowds every other": "none", "rev-vdW-DF2, if the steps whose tops weren't found have no barrier": "none", "rev-vdW-DF2, if a metal atom can join or leave the film with one halogen, as at a kink": "none"}}